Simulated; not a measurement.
{"formula": "Mg3ZnTe4", "space_group": "P-43m", "property": "point defect", "of": {"defect": "Al on Zn's site"}, "method": {"name": "r²SCAN+rVV10 supercell at one k-point, searched from several starting structures in PBEsol, corrected for its size, and set against HSE06's band edges", "program": "VASP 6.6.1, with our DFT code for the band edges and the permittivity, and pydefect 0.10.1 for the correction", "known_error": "Twenty donors' levels were 0.15 eV from measured ones on average, but the seven deeper than 0.1 eV were 0.4 off and the worst 1.4; formation energies were 0.5 eV off for Schottky and Frenkel pairs, nearly all in halides, and a like calculation of neutral oxygen vacancies was 0.8 eV off."}, "notes": ["The remaining notes are on the crystal's structure and ground state.", "The gap in r²SCAN+rVV10 is typically 20 to 30% too narrow, by our tests.", "With spin–orbit coupling a gap in r²SCAN+rVV10 is usually too narrow, so it needn't be nearer the real one than the gap without."], "caution": "Some of these results are doubtful; see the notes after them.", "values": {"host_band_gap_eV": 2.82, "stable_charges": null, "transition_levels": [{"charges": "+1/0", "above_valence_band_eV": null, "below_conduction_band_eV": null}, {"charges": "0/-1", "above_valence_band_eV": null, "below_conduction_band_eV": null}], "formation_energy_with_fermi_level_at_valence_band_top_eV": {"+1": -1.37, "0": null, "-1": 3.71}, "formation_energy_with_fermi_level_in_mid_gap_eV": 0.04, "growth_for_these_energies": {"favours_the_defect": "most", "chemical_potentials_from_elements_at_0_K_eV": {"Al": 0.0, "Zn": -0.14}, "in_equilibrium_with": ["the phases into which the crystal would decompose, in its place", "elemental Al", "solid MgTe from the Materials Project", "solid ZnAl₂Te₄ from the Materials Project"]}, "unpaired_electrons": {"+1": 0, "0": 1, "-1": 0}}, "structure": {"cell": {"a": 6.351}, "sites": [["Mg", "3c", 0, 0.5, 0.5], ["Zn", "1a", 0, 0, 0], ["Te", "4e", 0.242, 0.242, 0.242]], "relaxed_in": "r²SCAN+rVV10", "starting_structure": "a calculated one from the Alexandria database"}, "ground_state": {"method": "r²SCAN+rVV10", "program": "our DFT code", "energy_above_hull_meV_per_atom": 15, "magnetic_order": "none"}, "notes_on_the_results": {"notes": ["Charges from +1 to −1 were calculated, in a supercell of 48 atoms whose images lie 11.0 Å apart. There, at one k-point, VASP relaxed ten defect structures with PBEsol, and then, with r²SCAN+rVV10, the best at each charge that the defect held. A relaxation stops, often at its first step in the second functional, once it is predicted to gain under 4 meV more in the first or 8 meV in the second, and that gain is counted. One that runs out of steps may have up to 50 meV left. The size correction (after Kumagai and Oba) uses a static permittivity of 8.0.", "Aligned by the mean electrostatic potential, HSE06's valence-band top lies 0.27 eV below r²SCAN+rVV10's, and its conduction-band bottom 0.15 eV above r²SCAN+rVV10's, whose gap is 2.40 eV with the supercell's settings. These values leave out spin–orbit coupling, which narrows the ground state's gap by 0.26 eV. Unless it is said below, a deep level stays put while those edges move, so its depth changes by that edge's shift.", "The charges' crossing (+1/−1) lies 2.54 eV above the valence-band top.", "At a charge of +1, it has 4 Te at 2.66 Å, where Zn had 4 Te at 2.66 Å. At a charge of −1, it has 3 Te at 2.80 Å and 3 Mg at 3.08 Å, where Zn had 4 Te at 2.66 Å, and lies 1.9 Å off the site. At a charge of 0 the defect has the localised electron. 33% of its orbital is on one Al, with 48% in all on four Te nearby. The Al's 4 bonds to Te, of 2.66 Å, lengthen by 0.14 Å.", "These energies put the crystal 15 meV per atom above its competing phases, which is within the functional's error, so the chemical potentials are those at which those phases coexist.", "The following capture's numbers are only for information, and aren't settled, since the energy of one of its two charges isn't. At a charge of 0 the defect can capture a hole from the valence-band top, which frees 2.52 eV. The atoms then move, by 3.6 amu^½ Å in mass-weighted distance, and give 0.46 eV to phonons, so the emission peaks at 2.06 eV. Of that relaxation, 0.08 eV is the correction for the cell's size, mostly for the ions' polarisation beyond it. The motion and its forces are only those within the cell. By the forces that set off that motion, the phonons' mean energy is 20 meV, and so the Huang–Rhys factor is 23. That makes the band 0.22 eV wide at half its height in the cold, and 0.37 eV at 300 K. The two states' parabolas cross 2.3 eV up, which is the classical barrier to capture without light. Any error in HSE06's gap passes into these energies.", "At a charge of 0 the electron is loosely trapped. In our tests such ones came out up to 1.1 eV deeper than in HSE06, so that charge's energy and levels aren't settled.", "These numbers aren't settled, and are only for information. The charges that came out stable are +1, 0 and −1. With the Fermi level at the valence-band top, the formation energy came out at 1.15 eV at a charge of 0. A localised carrier's energy is from an orbital of the distorted cell without it, and moves with its band edge from r²SCAN to HSE06. Counted from the valence-band top, the runs put the level (+1/0) at 2.52 eV and the level (0/−1) at 2.57 eV.", "With the Fermi level less than 1.37 eV above the valence-band top its energy is below zero, so it would form until it had pushed the Fermi level back.", "Only the nearest neighbours are listed, so longer bonds may be left out. HSE06 often makes so wide a gap too narrow, by a few tenths of an eV or, in the widest, by over 2 eV, so levels may lie further from one edge or both than is given, and one just inside the true gap may be missed. The edges' error also passes into the formation energies of charged states, and of those with a shallow or localised carrier."]}, "run_times": {"this_property": ["Our DFT code, r²SCAN single point, 2 runs (8 atoms): 4 s (32 k-points) and 30 s (256 k-points) on 4 vCPUs (Intel Xeon).", "Our DFT code, r²SCAN single point with band energies, 3 runs (8 atoms): from 7 s (32 k-points, bands at 4 k-points) to 11 s (32 k-points, bands at 19 k-points) on 4 vCPUs (Intel Xeon), summing to 25 s.", "Our DFT code, HSE06 single point (8 atoms, 32 k-points): 23 s on 16 vCPUs (Intel Xeon).", "Our DFT code, r²SCAN DFPT Γ-point phonons, permittivity and Born charges with their ground state (8 atoms, 54 k-points, 96-point k-mesh for the field's response in a reduced basis): 14 min on 4 vCPUs (Intel Xeon).", "pydefect, finite-size charge corrections, 14 runs: 2 s each on 4 vCPUs (Intel Xeon), summing to 28 s.", "Its runs, timed or not, include those on the perfect crystal, and any on an element, but not those behind its hull of competing phases."]}}